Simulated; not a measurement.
{"formula": "ZrSeS", "space_group": "P3m1", "property": "the gap in a hybrid whose share of exact exchange follows the crystal's screening", "method": {"name": "a dielectric-dependent hybrid, starting from the crystal as relaxed in r²SCAN+rVV10", "program": "dft", "run_in": "DD-r²SCANH with spin–orbit coupling", "in_general": "DD-r²SCANH is r²SCAN with a share 1/ε∞ of exact exchange at every range. Elements beyond Ni bring spin–orbit coupling, except beside some lanthanides. Zero-point motion, narrowing wide gaps by up to 1 eV, is omitted. Allowing for both, over 39 solids (Riemelmoser et al., 2026, Nat. Commun. 17, 8323) its mean error was 0.1 eV for gaps under 4.5 eV and 0.4 above. HSE06 rivals it only below 2 eV. The DFT code gives the permittivity and the levels, and our own scripts find the band edges among them.", "caveats": ["This hybrid has no fitted number, but its authors chose r²SCAN as its base by agreement with measured band gaps, and this crystal may have been among those compared.", "Real crystals have S and Se mixed at random. This is an ordered model, with S on one side of each layer and Se on the other."]}, "caution": "Some of these results are doubtful; see the notes after them.", "structure": {"cell": {"a": 3.731, "c": 6.029}, "sites": [["Zr", "1a", 0, 0, 0], ["Se", "1b", "1/3", "2/3", 0.2686], ["S", "1c", "2/3", "1/3", 0.7697]], "relaxed_in": "r²SCAN+rVV10", "starting_structure": "a calculated one from the Materials Project"}, "values": {"band_gap_by_DD-r²SCANH_in_eV": 1.32, "excess_of_the_least_direct_gap_over_the_band_gap_by_DD-r²SCANH_in_eV": 0.67, "electronic_permittivity_by_r²SCAN": 9.52}, "notes_on_the_results": {"notes": ["The DFT code calculated the crystal as relaxed in r²SCAN+rVV10, with no atom moved, in the dielectric-dependent hybrid DD-r²SCANH, which here is r²SCAN with 10.5% exact exchange at every range.", "That share is the inverse of the electronic permittivity, which by perturbation theory in r²SCAN is 9.52, the mean of the principal values 5.63, 11.46 and 11.46. One share is a rough description of screening that differs so much by direction.", "Band gap in DD-r²SCANH, with spin–orbit coupling: 1.32 eV, indirect, from Γ to L. The least direct gap is 1.99 eV, at Γ. Without the coupling the band gap is 1.44 eV."]}, "run_times": {"this_calculation": ["r²SCAN DFPT permittivity and Born charges with their ground state (3 atoms, 243 k-points, 1,125-point k-mesh for the density and further k-points of its own for the field's response): 23 s on 4 vCPUs (AMD EPYC 9R05).", "r²SCAN-based global hybrid single point (3 atoms, 243 k-points): 32 s on 16 vCPUs (AMD EPYC).", "r²SCAN-based global hybrid single point with band energies (3 atoms, 243 k-points, bands at 3 k-points): 19 s on 16 vCPUs (AMD EPYC).", "r²SCAN+SOC single point with band energies (3 atoms, 196 k-points, with a search for the band edges over many further k-points): 7 s on 4 vCPUs (AMD EPYC).", "r²SCAN-based global hybrid+SOC single point with band energies (3 atoms, 243 k-points, bands at 1 k-point): 73 s on 16 vCPUs (AMD EPYC).", "Together these used 35 vCPU-minutes."]}}